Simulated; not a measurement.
{"formula": "LiNp2F8", "space_group": "C2/m", "property": "electric field gradients and quadrupole couplings", "method": {"name": "r²SCAN+U (U = 1 eV on Np)", "program": "dft", "known_error": "In our tests on 74 crystals, none a known magnet or with a U, 83 quadrupole couplings lay typically 10% from the measured ones, but small ones can be far off, and in four salts with nearly degenerate d orbitals Fe's Mössbauer splittings were mostly 1.6 to 3 times too large."}, "notes": ["The gradients are for atoms at rest. Vzz is the tensor's principal value of largest size. A coupling is the size of eQVzz/h, for the isotope's tabulated quadrupole moment Q (Stone, IAEA, INDC(NDS)-0833, 2021). A site's number counts its element's sites in the structure's order.", "Spin–orbit coupling is left out, which can move the gradients at and beside Np. In our tests it moved some heavy elements' by next to nothing, and Bi's in Bi₂Se₃ by over half.", "The remaining notes are on the crystal's structure and ground state.", "The ground state's moments on neptunium are the spins alone, without the orbital moments that spin–orbit coupling brings. The real moments on neptunium, and their order, may be quite different, or they may vanish.", "r²SCAN+U can choose the wrong magnetic order, or give one to a crystal that really has none."], "caution": "The crystal's structure or ground state is in some doubt; see the notes after the results.", "structure": {"cell": {"a": 7.181, "b": 10.71, "c": 4.429, "beta": 103.84}, "sites": [["Li", "2a", 0, 0, 0], ["Np", "4g", 0, 0.3226, 0], ["F", "4h", 0, 0.2628, 0.5], ["F", "4i", 0.392, 0, 0.7196], ["F", "8j", 0.187, 0.1376, 0.06]], "relaxed_in": "r²SCAN+U (U = 1 eV on Np)", "starting_structure": "a calculated one from the Alexandria database"}, "values": {"sites": {"Li": {"Vzz_1e21_V_per_m2": 0.3, "asymmetry": 0.03, "Vzz_axis": "along c", "isotope": "7Li", "quadrupole_coupling_size_MHz": 0.287, "highest_NQR_line_MHz": 0.143}, "Np": {"Vzz_1e21_V_per_m2": null}, "F1": {"Vzz_1e21_V_per_m2": 5.07, "asymmetry": 0.27}, "F2": {"Vzz_1e21_V_per_m2": 3.11, "asymmetry": 0.76}, "F3": {"Vzz_1e21_V_per_m2": -3.53, "asymmetry": 0.33}}}, "ground_state": {"method": "r²SCAN+U", "program": "dft", "energy_above_hull_meV_per_atom": 73, "magnetic_order": "antiferromagnetic", "kind_of_order_is_decided_in_this_method": false}, "notes_on_the_results": {"notes": ["In 10²¹ V/m², Vzz comes out as +28.0 (asymmetry 0.23) at Np. That isn't given as a value, since the f shell may be partly filled, and this calculation can't be relied on for which of its orbitals are filled.", "The gradients are those of the magnetic state, whose order, uneven filling of the orbitals or slight distortion can give a site a gradient or an asymmetry that the structure's symmetry forbids. Where it makes a site's atoms differ, the largest is given. Vzz runs from +2.98 to +3.11 at F2. An NQR line leaves out the hyperfine field of that order, which would split it.", "The remaining notes are on the crystal's structure and ground state.", "The magnetic order is undecided, since the lowest states are too close to rank with confidence.", "An order of the f orbitals shifts atoms by up to 0.02 Å, which is averaged out in the structure that is given.", "The electrons with a U may settle in several states, and this is the lowest that a search found in this cell.", "The ground state's band edges weren't searched for again with spin–orbit coupling, so its gap with that may be too wide."]}, "run_times": {"this_property": ["r²SCAN+U single point with electric field gradients, 2 runs (44 atoms, spin-polarised): 8.4 min (90 k-points) and 21 min (168 k-points) on 16 vCPUs (Intel Xeon)."]}}